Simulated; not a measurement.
{"formula": "CsHIF7", "space_group": "P-1", "property": "dielectric response", "method": {"name": "r²SCAN perturbation theory, at 0 K", "program": "dft"}, "notes": ["Any group that turns in the real crystal, and would add to the static permittivity, is held here in one orientation.", "The indices and the reflectance, at normal incidence, hold well below the gap and above the vibrations, and the polarisability is by Clausius and Mossotti's relation. A single permittivity is a mean over directions, and the single index and the reflectance follow from the mean electronic permittivity. The principal indices are listed lowest first, and the birefringence is their spread.", "Tensors have x along a and y in the plane of a and b, and a Born tensor is that of the atom at its site's listed position, with a row for each direction of the field. An element's sites are numbered in the structure's order.", "The listed frequencies are harmonic, at Γ and transverse, with each degenerate set given once. Stability away from Γ wasn't calculated.", "The values leave out spin–orbit coupling.", "The remaining notes are on the crystal's structure and ground state.", "The gap of a halide in r²SCAN is typically 25 to 35% too narrow, by our tests.", "With spin–orbit coupling a gap in r²SCAN is usually too narrow, so it needn't be nearer the real one than the gap without."], "caution": "Some of these results are doubtful; see the notes after them.", "structure": {"cell": {"a": 5.324, "b": 8.197, "c": 8.442, "alpha": 108.7, "beta": 106.31, "gamma": 92.14}, "sites": [["Cs", "2i", 0.1556, 0.3307, 0.2264], ["H", "2i", 0.1883, 0.7147, 0.5559], ["I", "2i", 0.3041, 0.1471, 0.7315], ["F", "2i", 0.0583, 0.8469, 0.5317], ["F", "2i", 0.115, 0.3307, 0.8327], ["F", "2i", 0.2264, 0.0367, 0.8886], ["F", "2i", 0.2716, 0.6165, 0.5852], ["F", "2i", 0.41, 0.9895, 0.2913], ["F", "2i", 0.4346, 0.7263, 0.0569], ["F", "2i", 0.4722, 0.3068, 0.6554]], "relaxed_in": "r²SCAN", "starting_structure": "a measured one from the Crystallography Open Database"}, "values": {"static_permittivity": 6.18, "electronic_permittivity": 2.22, "ionic_permittivity": 3.97, "refractive_index": 1.49, "principal_refractive_indices": [1.479, 1.483, 1.506], "birefringence": 0.027, "reflectance_below_the_gap": 0.039, "electronic_polarisability_Å3_per_formula_unit": 11.4, "static_permittivity_tensor": [[5.43, -0.57, 0.53], [-0.57, 7.06, -0.39], [0.53, -0.39, 6.07]], "electronic_permittivity_tensor": [[2.2, -0.03, 0.01], [-0.03, 2.25, -0.01], [0.01, -0.01, 2.2]], "born_charges_e": [{"site": "Cs", "mean": 1.38, "tensor": [[1.37, -0.01, 0], [0.03, 1.38, 0.03], [-0.03, 0.02, 1.4]]}, {"site": "H", "mean": 0.91, "tensor": [[0.71, -0.62, 0.04], [-0.64, 1.65, -0.27], [0.08, -0.29, 0.37]]}, {"site": "I", "mean": 4.72, "tensor": [[4.75, 0, -0.01], [-0.11, 4.72, -0.06], [0.03, -0.04, 4.68]]}, {"site": "F1", "mean": -1.34, "tensor": [[-1.0, 0.21, -0.54], [0.25, -1.61, -0.02], [-0.59, -0.01, -1.4]]}, {"site": "F2", "mean": -0.98, "tensor": [[-1.04, 0.66, 0.45], [0.61, -1.05, -0.43], [0.39, -0.37, -0.84]]}, {"site": "F3", "mean": -0.98, "tensor": [[-0.62, -0.4, 0.38], [-0.37, -1.11, 0.63], [0.37, 0.55, -1.19]]}, {"site": "F4", "mean": -0.98, "tensor": [[-0.92, 0.34, -0.04], [0.33, -1.29, 0.11], [-0.06, 0.12, -0.72]]}, {"site": "F5", "mean": -0.95, "tensor": [[-1.59, 0.66, 0.02], [0.7, -0.84, -0.02], [0.07, -0.08, -0.43]]}, {"site": "F6", "mean": -0.85, "tensor": [[-0.75, -0.13, -0.45], [-0.11, -0.48, -0.19], [-0.44, -0.22, -1.33]]}, {"site": "F7", "mean": -0.93, "tensor": [[-0.91, -0.7, 0.13], [-0.69, -1.37, 0.22], [0.18, 0.33, -0.52]]}], "infrared_active_frequencies_cm-1": [41, 46, 55, 63, 65, 76, 121, 129, 135, 141, 179, 200, 205, 221, 246, 291, 348, 357, 421, 496, 503, 531, 550, 604, 1043, 1069, 2561], "permittivity_that_each_adds": [0.44, 0.45, 0.75, 0.14, 0.23, 0.07, 0.08, 0.19, 0.17, 0.09, 0.01, 0.11, 0.32, 0.02, 0.06, 0.08, 0.01, 0.02, 0.15, 0.16, 0.12, 0.08, 0.06, 0.06, 0.02, 0.02, 0.06], "other_optical_frequencies_cm-1": [30, 38, 43, 48, 59, 63, 84, 88, 98, 100, 120, 147, 159, 168, 175, 179, 226, 247, 303, 352, 357, 436, 506, 511, 530, 551, 626, 1041, 1067, 2627], "highest_polar_longitudinal_frequency_cm-1": 2662}, "ground_state": {"method": "r²SCAN", "program": "dft", "energy_above_hull_meV_per_atom": 0, "magnetic_order": "none"}, "notes_on_the_results": {"notes": ["Of the 3.97 that the ions add to the mean permittivity, 0.75 comes from the vibration at 55 cm⁻¹ (kinetic energy 51% Cs, 37% F and 12% I), 0.45 from that at 46 cm⁻¹ (46% Cs, 38% F and 15% I) and 0.44 from that at 41 cm⁻¹ (59% F and 31% Cs). The polar vibrations' mean frequency, weighted by what each adds and taken over inverse squares, is 68 cm⁻¹.", "The lowest optical vibration's kinetic energy is 50% F and 41% I, and the highest one's 94% H.", "A proton lies in a short hydrogen bond, which harmonic vibrations describe poorly.", "The structure's symmetry forbids piezoelectricity."], "on_the_method": {"known_error": "In our tests against measurements, in r²SCAN, electronic permittivities of main-group and closed-shell compounds were typically 4% too high (65 crystals), and static ones under 20 were 4% off (85, mostly measured at room temperature), but no tested crystal was molecular or hydrogen-bonded."}}, "run_times": {"this_property": ["r²SCAN DFPT Γ-point phonons, permittivity and Born charges with their ground state (20 atoms, 36 k-points, further k-points of its own for the field's response): 59 s on 16 vCPUs (AMD EPYC)."]}}